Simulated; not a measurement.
{"formula": "BaZn2Si2O7", "space_group": "Cmcm", "property": "dielectric response", "method": {"name": "r²SCAN perturbation theory, at 0 K", "program": "dft", "known_error": "In our tests against measurements, in r²SCAN, electronic permittivities of main-group and closed-shell compounds were typically 4% too high (65 crystals), and static ones under 20 were 4% off (85, mostly measured at room temperature)."}, "notes": ["The indices and the reflectance, at normal incidence, hold well below the gap and above the vibrations, and the polarisability is by Clausius and Mossotti's relation. A single permittivity is a mean over directions, and the single index and the reflectance follow from the mean electronic permittivity. The principal indices are listed lowest first, and the birefringence is their spread.", "Tensors have x along a and y in the plane of a and b, and a Born tensor is that of the atom at its site's listed position, with a row for each direction of the field. An element's sites are numbered in the structure's order.", "The listed frequencies are harmonic, at Γ and transverse, with each degenerate set given once. Stability away from Γ wasn't calculated.", "The remaining notes are on the crystal's structure and ground state.", "The gap in r²SCAN is typically 20 to 30% too narrow, by our tests."], "values": {"static_permittivity": 8.94, "electronic_permittivity": 2.88, "ionic_permittivity": 6.05, "refractive_index": 1.7, "principal_refractive_indices": [1.676, 1.695, 1.723], "birefringence": 0.047, "reflectance_below_the_gap": 0.067, "electronic_polarisability_Å3_per_formula_unit": 15.5, "static_permittivity_tensor": [[8.15, 0, 0], [0, 10.4, 0], [0, 0, 8.28]], "electronic_permittivity_tensor": [[2.87, 0, 0], [0, 2.81, 0], [0, 0, 2.97]], "born_charges_e": [{"site": "Ba", "mean": 2.7, "tensor": [[2.81, 0, 0], [0, 2.26, 0], [0, 0, 3.05]]}, {"site": "Zn", "mean": 2.08, "tensor": [[1.96, 0, 0], [0, 2.18, -0.06], [0, 0.1, 2.11]]}, {"site": "Si", "mean": 3.02, "tensor": [[3.13, 0.03, 0], [0.12, 2.88, 0], [0, 0, 3.05]]}, {"site": "O1", "mean": -1.95, "tensor": [[-2.95, 0, 0], [0, -1.67, 0], [0, 0, -1.24]]}, {"site": "O2", "mean": -1.83, "tensor": [[-1.8, -0.55, 0], [-0.51, -1.79, 0], [0, 0, -1.89]]}, {"site": "O3", "mean": -1.82, "tensor": [[-1.61, -0.35, -0.03], [-0.33, -1.78, 0.37], [-0.1, 0.37, -2.08]]}], "infrared_active_frequencies_cm-1": [76, 82, 105, 113, 157, 163, 164, 200, 244, 282, 283, 299, 343, 398, 437, 467, 472, 498, 550, 563, 653, 832, 881, 938, 950, 981, 988], "permittivity_that_each_adds": [1.53, 0.44, 0.67, 0.11, 0.5, 0.3, 0.47, 0.03, 0.24, 0.13, 0.25, 0.14, 0.03, 0.06, 0.01, 0.06, 0.12, 0.28, 0.01, 0.13, 0.03, 0.13, 0.03, 0.04, 0.13, 0.16, 0.0], "other_optical_frequencies_cm-1": [62, 64, 75, 77, 95, 116, 122, 133, 141, 147, 159, 169, 184, 186, 200, 271, 271, 277, 287, 297, 313, 335, 407, 445, 447, 455, 479, 495, 510, 544, 548, 582, 594, 666, 834, 886, 925, 938, 957, 986, 1012, 1028], "highest_polar_longitudinal_frequency_cm-1": 1064}, "structure": {"cell": {"a": 12.962, "b": 7.843, "c": 6.621}, "sites": [["Ba", "4c", 0, 0.2331, 0.25], ["Zn", "8e", 0.2747, 0, 0], ["Si", "8g", 0.1188, 0.796, 0.25], ["O", "4c", 0, 0.8807, 0.25], ["O", "8g", 0.1928, 0.9662, 0.25], ["O", "16h", 0.1318, 0.3104, 0.5444]], "relaxed_in": "r²SCAN", "starting_structure": "a calculated one from the Materials Project"}, "ground_state": {"method": "r²SCAN", "program": "dft", "energy_above_hull_meV_per_atom": 0, "magnetic_order": "none"}, "notes_on_the_results": {"notes": ["Of the 6.05 that the ions add to the mean permittivity, 1.53 comes from the vibration at 76 cm⁻¹ (kinetic energy 62% Ba and 24% O), 0.67 from that at 105 cm⁻¹ (63% Ba and 19% O) and 0.50 from that at 157 cm⁻¹ (43% Zn, 39% O and 16% Ba). The polar vibrations' mean frequency, weighted by what each adds and taken over inverse squares, is 114 cm⁻¹.", "The lowest optical vibration's kinetic energy is 76% Ba and 11% Zn, and the highest one's 56% O and 44% Si.", "The structure's symmetry forbids piezoelectricity."]}, "run_times": {"this_property": ["r²SCAN DFPT Γ-point phonons, permittivity and Born charges with their ground state (24 atoms, 36 k-points, further k-points of its own for the field's response): 37 s on 16 vCPUs (AMD EPYC)."]}}